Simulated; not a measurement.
{"fragment": "Si2H6", "formula": "Si2H6", "covered_by": "iPr-dad*, 1 in the cell, or 0.6 a nm²", "abbreviations": {"iPr-dad": "1,4-diisopropyl-1,4-diazabutadiene, C8H16N2"}, "face": "NiSi(111)", "about": "Part of a network of reactions for the thermal atomic layer deposition of NiSi on itself. The slab was cut from the crystal at rev-vdW-DF2's lattice (a = 5.156, b = 3.364, c = 5.600 Å), and is 8.2 Å thick, with its lowest 57% of atoms held and Ni and Si outermost. In rev-vdW-DF2 it had the lowest surface energy, by only 1 to 3%, of 39 endings of 9 low-index faces that aren't polar, each in its smallest cell, at chemical potentials midway between those of the film's equilibria with its two neighbouring solids. In rev-vdW-DF2's tests of this slab with Cl, CO and an adatom, a finer k-mesh than the energies' moved an energy of adsorption by up to 0.01 eV (0.8%), a wider cell (where the site was the same) by 0.009 eV (0.7%), and more held layers by 0.03 eV (2.3%), where the percentages are of those energies' mean size.", "method": "Plane-wave PAW DFT in our DFT code. rev-vdW-DF2 made the structures and vibrations, from starts that learned potentials proposed, and r²SCAN+rVV10, optB88-vdW and RPBE are single points on those structures. optB88-vdW is close kin to rev-vdW-DF2, so their agreement shows little. RPBE has no dispersion, so it binds large fragments too weakly, to the slab and to each other. A star marks what is adsorbed. Energies are electronic, with no zero-point energy unless they say so. PET-MAD ran with D3 dispersion. The slab is Ni56Si64, with its lowest 68 atoms held, in a cell of 1.54 nm² by 27.5 Å, with a dipole correction. Its k-mesh is 2×2 shifted for structures and 3×3 shifted for energies, which are extrapolated from a Gaussian smearing of 0.2 eV. Each energy had a search for lower electronic states. rev-vdW-DF2's also tested for a magnet, and the other methods have spin only where it found one. In a bond or a structure the slab's atoms are marked (s) and the layer's (l), and z is from the slab's highest atom under the layer alone. Atoms count as bonded within 1.22 times the sum of their covalent radii plus 0.1 Å, and hollows of different stacking aren't told apart. Wavenumbers are with the slab held still, so by the reduced mass the stretch of a bond to one of its atoms is too low, by up to about half where that atom is much the lighter. The layer is held still too, so the stretch of a heavy atom's bond to one of its light atoms can be several times too low. The layer's copies are spectators, and whatever the equation names is added to them. Every structure has that same count, which stay whole on the slab but are arranged anew, and its energy is taken against the layer alone, as its own search arranged it, which needn't be the lowest way. What is added can squeeze the spectators into the rest of a small cell, which can cost more than on a wide face at this coverage. Only a metal atom that is added, bare or in a complex, may bond to spectators, and not if one of its ligands is their like. Any other bond to one counts as another species, and so as another step. Whether such a layer would form, or last at a process's temperature, isn't tested here.", "the_layer_alone_in_rev-vdW-DF2": {"copies_by_their_bonds": {"C to 1 Si; N to 1 Si (×2)": 1}}, "known_errors": ["Against 9 binding energies of H, O and small molecules on Ru, Rh and Ir, derived from measurements, the mean absolute error was 0.33 eV (29% of the mean size) in rev-vdW-DF2, 0.49 (43%) in r²SCAN+rVV10, 0.33 (29%) in optB88-vdW and 0.29 (25%) in RPBE. In rev-vdW-DF2, all of them were too strong. RPBE's error is mostly that of NH₃ and two alkanes, which it binds too weakly or not at all. In rev-vdW-DF2, 7 differences between them of over 0.2 eV (0.61 on average) were 25% off, and 100% had the right sign. So rev-vdW-DF2 missed our pass mark (0.2 eV and 25%, with differences under 50% off and 85% right in sign). Trends between faces are barely tested. No measured case had a halogen, a precursor or a large ligand, or was on Mo or a compound.", "That check is of clean faces. Among spectators only two values were checked, water's binding among O on Ru and CO's barrier to burning among O on Rh (with 0.44 of a layer, against the measured 0.5), and the mean absolute error was 0.18 eV (20% of the mean size) in rev-vdW-DF2, 0.33 (37%) in r²SCAN+rVV10, 0.18 (21%) in optB88-vdW and 0.27 (30%) in RPBE. These are too few for a pass.", "A lower arrangement may exist. A fragment that is no step's reactant has seldom had such a start.", "Of 161 random states and tops on covered faces, a search twice as long from another seed found one lower by over 0.1 eV for 29 (18%), by 1.12 eV at most, and only a higher one for 25. It found one for 1 of the 2 that had none.", "In 14 random cases with no spin in the narrower cells, VASP's r²SCAN+rVV10 gave the saddles' heights over their two ends within 0.008 eV of this program's on average (1.0% of their mean size), and 0.04 eV at worst."], "search": "The learned potential PET-MAD relaxed 56 starts, and then 32 changes to the lowest. The starts brought the free molecule down onto the layer or into a hole in it, or took its poses from the clean face, so a lower form may lie behind a barrier. Another learned potential relaxed the lowest again. DFT relaxed 5 of the proposed structures.", "reaction": "Si2H6(g) → Si2H6*", "its_energy_eV": {"covered": {"rev-vdW-DF2": -0.49, "r²SCAN+rVV10": -0.62, "optB88-vdW": -0.38, "RPBE": 0.43, "range": "1.05 eV, 219% of their mean size (0.24 eV without RPBE)", "signs": "differ, but only by RPBE's"}}, "entrance": "PET-MAD pressed the molecule through the layer onto the slab and lifted it off in several ways, and DFT relaxed only the highest point of the lowest one or two, with the height of its centre held and springs that keep its bonds from stretching far, which can raise it. A point whose layer then moved by over 0.8 Å is passed over, so the easiest way in may be lower. It lay 6.2 Å from the slab, and at -0.09 eV against the free molecule in rev-vdW-DF2. So no clear barrier over the gas was seen, but the potential may hide one further in. The layer moved by up to 0.4 Å in that relaxation, so a point further in may lie higher.", "in_rev-vdW-DF2": {"bonded": "Si to 2 Ni and 1 Si; H to 1 Ni (×2)", "bonds_to_the_slab_Å": {"Si1–Ni(s)": [2.33, 2.42], "Si1–Si(s)": [2.81], "H3–Ni(s)": [1.6], "H4–Ni(s)": [1.6]}, "own_bonds_Å": {"Si1–H2": 1.5, "Si1–H3": 1.69, "Si1–H4": 1.7, "Si1–Si5": 2.36, "Si5–H6": 1.5, "Si5–H7": 1.5, "Si5–H8": 1.5}, "bader_charge_e": -0.08, "bader_charges_e": {"Si1": 1.47, "H2": -0.64, "H3": -0.45, "H4": -0.45, "Si5": 1.94, "H6": -0.65, "H7": -0.65, "H8": -0.65}, "work_function_eV": {"the_layer_alone": 3.88, "with_it": 3.91}, "wavenumbers_cm-1": "63 65 131 174 183 234 368 417 464 483 510 668 687 835 888 912 1038 1148 1456 1493 2059 2105 2119 2129", "to_the_nearest_spectators_Å": ["H6–H(l) 2.50"], "structure_Å": "Si1 0.00 0.00 1.75; H2 0.50 -1.10 2.64; H3 -1.38 -0.82 1.24; H4 1.52 0.69 1.46; Si5 -1.05 1.71 3.00; H6 -2.41 2.00 2.46; H7 -0.23 2.96 3.00; H8 -1.21 1.26 4.42; Ni(s) -1.04 -0.70 -0.32; Si(s) -0.72 1.79 -0.30; Ni(s) 1.31 0.49 -0.11; H(l) -3.59 4.07 3.20"}, "notes": ["So that value says nothing of the layer's effect, and isn't given."], "doubts": ["Some of these results are doubtful; see the notes after them."], "notes_on_the_results": {"doubts": ["In rev-vdW-DF2 2 of 5 starts of Si2H6* didn't stay as they were. The lowest of those became SiH3SiH2* + H*, 0.88 eV below the given state, which may be short-lived."]}, "run_times": ["a search for a fragment's layers with the learned potential PET-MAD (276 atoms): 7,691 s on 16 vCPUs (AMD EPYC).", "anneals by molecular dynamics, and relaxations with a learned potential, and not DFT (146 atoms): 81 s on one shared H100.", "relaxations with a learned potential, and not DFT, 2 runs (146 to 154 atoms): 2 to 4 s each on one shared H100.", "rev-vdW-DF2 relaxation of a slab in our DFT code, 9 runs (146 to 154 atoms): 213 to 1,080 s each on 16 vCPUs (AMD EPYC, Intel Xeon).", "rev-vdW-DF2 single point on a slab in our DFT code, with a search for lower electronic states, 7 runs (146 to 154 atoms): 63 to 2,016 s each on 16 vCPUs (AMD EPYC, Intel Xeon).", "a search for a fragment's poses with the learned potential PET-MAD (128 atoms): 842 s on 16 vCPUs (Intel Xeon).", "a search for a fragment's poses among spectators with the learned potential PET-MAD (154 atoms): 1,412 s on 16 vCPUs (AMD EPYC).", "r²SCAN+rVV10 single point on a slab in our DFT code, with a search for lower electronic states, 4 runs (146 to 154 atoms): 268 to 491 s each on 16 vCPUs (AMD EPYC).", "optB88-vdW single point on a slab in our DFT code, with a search for lower electronic states, 4 runs (146 to 154 atoms): 84 to 381 s each on 16 vCPUs (AMD EPYC, Intel Xeon).", "RPBE single point on a slab in our DFT code, with a search for lower electronic states, 4 runs (146 to 154 atoms): 83 to 277 s each on 16 vCPUs (AMD EPYC, Intel Xeon).", "rev-vdW-DF2 force constants of an adsorbate by finite differences in our DFT code, 2 runs (154 atoms): 661 to 1,252 s each on 16 vCPUs (AMD EPYC, Intel Xeon).", "rev-vdW-DF2 relaxation with a molecule's height held in our DFT code, with the learned potential PET-MAD choosing the steps, 2 runs (154 atoms): 152 to 374 s each on 16 vCPUs (Intel Xeon)."]}